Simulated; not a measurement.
{"formula": "AgMoO3F", "space_group": "P2_1/m", "property": "electric field gradients and quadrupole couplings", "method": {"name": "r²SCAN", "program": "dft", "known_error": "In our tests on 74 crystals, 83 quadrupole couplings of various elements lay typically 10% from the measured ones, and within 25% four times in five, though small ones can be far off."}, "notes": ["The gradients are for atoms at rest. Vzz is the tensor's principal value of largest size. A coupling is the size of eQVzz/h, for the isotope's tabulated quadrupole moment Q (Stone, IAEA, INDC(NDS)-0833, 2021). A site's number counts its element's sites in the structure's order.", "The remaining notes are on the crystal's structure and ground state.", "r²SCAN puts Cu's and Ag's filled d levels too high, so such a compound's gap is typically 0.8 to 1.5 eV too narrow, and can close."], "caution": "Some of these results are doubtful; see the notes after them.", "values": {"sites": {"Ag": {"Vzz_1e21_V_per_m2": -2.97, "asymmetry": 0.75}, "Mo": {"Vzz_1e21_V_per_m2": 10.2, "asymmetry": 0.75, "isotope": "95Mo", "quadrupole_coupling_size_MHz": 5.41, "highest_NQR_line_MHz": 1.49}, "O1": {"Vzz_1e21_V_per_m2": 3.16, "asymmetry": 0.91, "Vzz_axis": "along b", "isotope": "17O", "quadrupole_coupling_size_MHz": 1.95, "highest_NQR_line_MHz": 0.524}, "O2": {"Vzz_1e21_V_per_m2": 6.32, "asymmetry": 0.66, "Vzz_axis": "along b", "isotope": "17O", "quadrupole_coupling_size_MHz": 3.91, "highest_NQR_line_MHz": 1.09}, "O3": {"Vzz_1e21_V_per_m2": 5.22, "asymmetry": 0.74, "Vzz_axis": "along b", "isotope": "17O", "quadrupole_coupling_size_MHz": 3.23, "highest_NQR_line_MHz": 0.892}, "F": {"Vzz_1e21_V_per_m2": 7.14, "asymmetry": 0.56}}}, "structure": {"cell": {"a": 6.751, "b": 3.692, "c": 7.683, "beta": 117.95}, "sites": [["Ag", "2e", 0.0843, 0.25, 0.1806], ["Mo", "2e", 0.4271, 0.25, 0.7841], ["O", "2e", 0.2874, 0.25, 0.5348], ["O", "2e", 0.5695, 0.25, 0.1394], ["O", "2e", 0.7096, 0.25, 0.8331], ["F", "2e", 0.1407, 0.25, 0.8147]], "relaxed_in": "r²SCAN", "starting_structure": "a guess, made by putting other elements into another crystal's structure, and relaxing or resizing it with learned potentials"}, "ground_state": {"method": "r²SCAN", "program": "dft", "energy_above_hull_meV_per_atom": 0, "magnetic_order": "none"}, "notes_on_the_results": {"notes": ["By Löwdin's projections, O1's p orbital along the axis of Vzz holds 1.51 electrons, and the two across it 1.57 each on average; O2's p orbital along the axis of Vzz holds 1.53 electrons, and the two across it 1.70 each on average; O3's p orbital along the axis of Vzz holds 1.53 electrons, and the two across it 1.63 each on average. These counts move charge from anions to cations, so they compare only between sites with like neighbours, and to about 0.03 electron. In our tests an imbalance of under 0.2 electron followed the gradient poorly.", "Where the asymmetry is near 1, Vzz's sign and axis say little.", "The remaining notes are on the crystal's structure and ground state.", "The crystal's relaxation moved far from the starting structure."]}, "run_times": {"this_property": ["r²SCAN single point with electric field gradients (12 atoms, 240 k-points): 18 s on 4 vCPUs (AMD EPYC).", "r²SCAN single point (12 atoms, 240 k-points): 24 s on 4 vCPUs (AMD EPYC).", "Together these used 2.8 vCPU-minutes."]}}